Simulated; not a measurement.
{"film": "amorphous InGaZnO₄", "guest": "Os", "method": "Plane-wave PAW r²SCAN, at Γ and 330 eV, with one added atom in a few amorphous cells. The cells were quenched by a learned potential, or built by bond switching with an assumed chemistry and annealed by one, and then relaxed by DFT.", "no_result": "At every charge that was tried, r²SCAN left an electron, a hole or a spin away from the guest in most of the cells. Its gap is too narrow, so that needn't be so in the real film.", "run_times": ["a relaxation of the film alone, in r²SCAN at the searches' cutoff, in the DFT code, 3 runs (105 atoms): 20 to 21 s each on 4 vCPUs (AMD EPYC).", "the guest's starting places, by geometry alone, 3 runs: 5 to 6 s each on 4 vCPUs (AMD EPYC 9755).", "relaxations with a learned potential, and not DFT, 36 runs (106 atoms): 6 to 20 s each on one shared H100.", "relaxations at each charge, in r²SCAN at the searches' cutoff, in the DFT code, 3 runs (106 atoms): 195 to 290 s each on one H100.", "the free atom in r²SCAN, in the DFT code (1 atoms): 30 s on 8 vCPUs (AMD EPYC).", "the free atom in r²SCAN+rVV10, in the DFT code (1 atoms): 38 s on 8 vCPUs (AMD EPYC).", "the free atom in PBEsol, in the DFT code (1 atoms): 22 s on 8 vCPUs (AMD EPYC).", "the free atom in HSE06, in the DFT code (1 atoms): 49 s on 8 vCPUs (AMD EPYC).", "the free atom in DD-PBE0, in the DFT code (1 atoms): 113 s on 8 vCPUs (AMD EPYC 9755).", "the guest's own crystal, relaxed in r²SCAN, in the DFT code (2 atoms): 19 s on 8 vCPUs (AMD EPYC).", "the guest's own crystal, relaxed in r²SCAN+rVV10, in the DFT code (2 atoms): 22 s on 8 vCPUs (AMD EPYC).", "the guest's own crystal, relaxed in PBEsol, in the DFT code (2 atoms): 13 s on 8 vCPUs (AMD EPYC)."]}